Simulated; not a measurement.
{"material": "amorphous Al₀.₉Ba₀.₁O₁.₄₅ on monolayer MoSe₂", "family": "amorphous insulators on monolayer channels", "design": {"channel": "MoSe2", "host": "Al", "guest": "Ba", "share": 0.1, "nitrogen": 0}, "what": "one cell of amorphous Al₀.₉Ba₀.₁O₁.₄₅", "formula": "Al44Ba5O71", "method": "Quenched from the melt with the learned potential PET-MAD, which also gave the vibrations, and relaxed with its cell in r²SCAN (our DFT code). The gap with vibrations is from one snapshot, so its difference from the gap at rest is noisy. A gap is at Γ. It passes over one filled level for every 20 anions, and up to as many empty ones that are spread over fewer than ten atoms. Our DFT code is version 0.2.0, and VASP is version 6.6.1, in our patched build r10. PET-MAD gives forces in two ways, as the gradient of its energy and by a quicker direct prediction, which needn't agree with it. This cell was quenched with the gradient, and the glasses in the method's own check against measurements with the direct forces. The optical permittivity is from r²SCAN in VASP.", "check_against_measurements": {"summary": "This method failed its check, against 20 barriers for holes by photoemission on MoS₂ and WS₂ of one or more layers. A change of insulator was 1.31 eV off (root mean square), where 0.5 was allowed and predicting no change gives 1.28. The values were 1.0 eV off, and the worst, one each of TiO₂ and ZnO, 2.5 eV. Three changes of channel on silica were 0.95 eV off, against 0.57. Six conduction edges by internal photoemission were from 0.4 eV too low to 1.4 eV too high. These figures are from before hydrogen was tethered to the anions in the melt. The channel's gap, which the barrier for electrons subtracts, is unchecked, as are the density, the permittivity and the bonds.", "properties": {}}, "caveats": ["By our own rule, a cell is partly crystallised if its cations' strongest Bragg peak is over half a perfect crystal's. Glassy ones have 0.15 to 0.4 of it, and some lie between.", "The hybrid's gaps of these glasses can miss those of real films by about 2 eV either way. Silica's is 9.9 eV against a measured 8.9 (Afanas'ev and Stesmans, 2000)."], "quench_ps": 13.8, "partly_crystallised": false, "density_g_cm3": 3.249, "optical_permittivity_zz": 2.69, "gap_ev": {"r2scan": 4.153, "hse06": 5.173, "dielectric_dependent_pbe0": 7.12, "dielectric_dependent_pbe0_with_vibrations": 6.896}, "cations": {"Al": {"anions_around": 4.295, "median_bond_angstrom": 1.789}, "Ba": {"anions_around": 6.4, "median_bond_angstrom": 2.804}}, "largest_force_left_ev_angstrom": 0.04, "structure_from_learned_potential": {"lattice_angstrom": [[11.542, 0.0, 0.0], [0.0, 11.542, 0.0], [0.0, 0.0, 11.542]], "sites_fractional": [["O", 0.1509, 0.985, 0.7304], ["O", 0.5802, 0.5394, 0.0528], ["O", 0.7305, 0.3307, 0.4944], ["O", 0.1853, 0.5266, 0.8197], ["O", 0.8768, 0.919, 0.1123], ["O", 0.6882, 0.3755, 0.2589], ["O", 0.0574, 0.4508, 0.1189], ["Al", 0.9854, 0.2347, 0.4293], ["Ba", 0.7462, 0.5766, 0.8682], ["O", 0.0106, 0.1228, 0.1092], ["O", 0.8012, 0.5675, 0.3091], ["O", 0.4764, 0.0777, 0.792], ["O", 0.9376, 0.7358, 0.4875], ["O", 0.8403, 0.9476, 0.6473], ["Al", 0.8403, 0.607, 0.1635], ["O", 0.3414, 0.921, 0.6135], ["Al", 0.5298, 0.8845, 0.2306], ["Al", 0.2214, 0.7943, 0.1105], ["Ba", 0.4024, 0.5816, 0.3372], ["Al", 0.9492, 0.8493, 0.595], ["O", 0.5257, 0.3202, 0.6299], ["Al", 0.4278, 0.7987, 0.9384], ["Al", 0.7495, 0.3552, 0.1169], ["Al", 0.8118, 0.6973, 0.3995], ["Al", 0.5959, 0.6762, 0.0982], ["Ba", 0.3419, 0.2465, 0.8155], ["Al", 0.4645, 0.9582, 0.7059], ["O", 0.0896, 0.8737, 0.1078], ["O", 0.5002, 0.7275, 0.5949], ["Al", 0.9765, 0.2922, 0.7929], ["Al", 0.5629, 0.2948, 0.2132], ["Al", 0.2283, 0.5246, 0.6731], ["O", 0.1624, 0.1475, 0.9279], ["O", 0.0529, 0.9488, 0.5367], ["Al", 0.9782, 0.4618, 0.9961], ["Ba", 0.6684, 0.1507, 0.8984], ["Al", 0.8546, 0.1066, 0.6572], ["O", 0.0412, 0.8521, 0.3247], ["O", 0.4282, 0.8148, 0.4255], ["O", 0.0875, 0.5828, 0.367], ["Al", 0.8117, 0.41, 0.6002], ["O", 0.3752, 0.3944, 0.0023], ["Al", 0.7682, 0.9293, 0.2324], ["O", 0.7911, 0.0688, 0.2911], ["O", 0.9818, 0.6637, 0.1715], ["Al", 0.0739, 0.9853, 0.3888], ["O", 0.1546, 0.7375, 0.8508], ["O", 0.109, 0.2497, 0.7287], ["O", 0.7174, 0.1649, 0.6774], ["Al", 0.2071, 0.999, 0.5804], ["Al", 0.0788, 0.0933, 0.8158], ["O", 0.9002, 0.2984, 0.3182], ["Al", 0.1228, 0.5658, 0.1886], ["Al", 0.6313, 0.2312, 0.5696], ["O", 0.8775, 0.3838, 0.7309], ["O", 0.5974, 0.9242, 0.6241], ["O", 0.0837, 0.5575, 0.6239], ["O", 0.6831, 0.718, 0.4815], ["Al", 0.9003, 0.1684, 0.2199], ["O", 0.0065, 0.322, 0.9412], ["O", 0.5356, 0.5768, 0.7361], ["Al", 0.1052, 0.2294, 0.0417], ["Al", 0.3458, 0.7737, 0.5565], ["O", 0.9294, 0.1423, 0.7903], ["O", 0.5856, 0.3852, 0.8531], ["O", 0.6496, 0.9262, 0.1331], ["O", 0.451, 0.8309, 0.7924], ["Al", 0.31, 0.3791, 0.1417], ["Al", 0.7167, 0.8854, 0.7232], ["O", 0.0203, 0.1159, 0.3369], ["O", 0.998, 0.774, 0.7181], ["O", 0.0191, 0.9626, 0.8983], ["O", 0.8268, 0.7986, 0.2848], ["O", 0.1893, 0.6492, 0.0647], ["Al", 0.637, 0.6519, 0.6238], ["O", 0.2569, 0.4984, 0.219], ["O", 0.2498, 0.7602, 0.2556], ["Al", 0.3101, 0.8709, 0.3404], ["O", 0.3817, 0.6553, 0.8953], ["Al", 0.0861, 0.7304, 0.4122], ["O", 0.3113, 0.6524, 0.6556], ["O", 0.5622, 0.15, 0.2424], ["Al", 0.5736, 0.8377, 0.4891], ["O", 0.4, 0.955, 0.249], ["O", 0.5701, 0.776, 0.9852], ["O", 0.2256, 0.9829, 0.4065], ["Al", 0.6437, 0.0844, 0.3489], ["O", 0.724, 0.7356, 0.7151], ["Al", 0.0552, 0.6296, 0.7751], ["O", 0.0895, 0.3413, 0.4793], ["O", 0.2741, 0.3941, 0.6214], ["Al", 0.9701, 0.8141, 0.1942], ["O", 0.6063, 0.3145, 0.0651], ["Al", 0.705, 0.8525, 0.0076], ["O", 0.4303, 0.3567, 0.241], ["O", 0.2357, 0.1484, 0.56], ["O", 0.3275, 0.8552, 0.0268], ["O", 0.6256, 0.9246, 0.3547], ["O", 0.2177, 0.2606, 0.1377], ["O", 0.5791, 0.1341, 0.4712], ["O", 0.8159, 0.2251, 0.1053], ["Al", 0.5219, 0.4193, 0.9875], ["Al", 0.176, 0.2811, 0.5951], ["Al", 0.0055, 0.9846, 0.0459], ["Al", 0.0438, 0.4926, 0.4857], ["O", 0.6981, 0.5061, 0.6377], ["Al", 0.5732, 0.4328, 0.7105], ["O", 0.8317, 0.4785, 0.0703], ["O", 0.215, 0.7641, 0.4805], ["Al", 0.7962, 0.4059, 0.3681], ["O", 0.967, 0.5685, 0.8853], ["O", 0.7254, 0.9204, 0.8742], ["Ba", 0.3485, 0.1618, 0.3419], ["Al", 0.4316, 0.6825, 0.7473], ["Al", 0.0896, 0.8641, 0.8071], ["O", 0.751, 0.7069, 0.0778], ["O", 0.9275, 0.1803, 0.5522], ["Al", 0.2357, 0.6279, 0.9231], ["O", 0.5329, 0.7312, 0.2209], ["O", 0.893, 0.4714, 0.4862]]}, "structure_after_r2scan": {"lattice_angstrom": [[11.659, -0.034, 0.17], [-0.034, 11.419, 0.107], [0.17, 0.107, 11.56]], "sites_fractional": [["O", 0.1481, 0.9878, 0.7287], ["O", 0.5834, 0.5391, 0.0465], ["O", 0.7287, 0.3317, 0.4969], ["O", 0.1816, 0.5265, 0.8216], ["O", 0.887, 0.9261, 0.1191], ["O", 0.6882, 0.3744, 0.2626], ["O", 0.0597, 0.4484, 0.1155], ["Al", 0.9866, 0.2371, 0.4288], ["Ba", 0.7504, 0.5757, 0.8655], ["O", 0.0135, 0.1293, 0.1145], ["O", 0.8014, 0.567, 0.3108], ["O", 0.4756, 0.0776, 0.7867], ["O", 0.9366, 0.7343, 0.49], ["O", 0.8386, 0.9492, 0.6457], ["Al", 0.8392, 0.6129, 0.1643], ["O", 0.3399, 0.9197, 0.6133], ["Al", 0.5336, 0.8824, 0.232], ["Al", 0.2241, 0.7982, 0.1101], ["Ba", 0.3959, 0.577, 0.3391], ["Al", 0.946, 0.8478, 0.5967], ["O", 0.5254, 0.3197, 0.6348], ["Al", 0.4267, 0.7983, 0.936], ["Al", 0.7511, 0.3557, 0.1201], ["Al", 0.814, 0.6956, 0.4022], ["Al", 0.5949, 0.674, 0.0981], ["Ba", 0.342, 0.2438, 0.815], ["Al", 0.4637, 0.9582, 0.7011], ["O", 0.0959, 0.8797, 0.1098], ["O", 0.4996, 0.7233, 0.5942], ["Al", 0.9748, 0.2945, 0.7931], ["Al", 0.5631, 0.2962, 0.2175], ["Al", 0.2257, 0.5228, 0.6747], ["O", 0.1561, 0.1468, 0.9288], ["O", 0.0544, 0.9444, 0.538], ["Al", 0.9769, 0.4636, 0.9981], ["Ba", 0.6653, 0.1501, 0.9008], ["Al", 0.8536, 0.1089, 0.6604], ["O", 0.0434, 0.8513, 0.3261], ["O", 0.4284, 0.8121, 0.4254], ["O", 0.0869, 0.5831, 0.3659], ["Al", 0.8115, 0.4066, 0.6011], ["O", 0.3819, 0.392, 0.998], ["Al", 0.7719, 0.9298, 0.23], ["O", 0.79, 0.0689, 0.293], ["O", 0.9816, 0.6652, 0.1699], ["Al", 0.0759, 0.9841, 0.3902], ["O", 0.1525, 0.7395, 0.847], ["O", 0.1069, 0.2484, 0.7282], ["O", 0.7172, 0.1665, 0.6814], ["Al", 0.2071, 0.9977, 0.5789], ["Al", 0.0764, 0.0962, 0.8147], ["O", 0.9009, 0.2995, 0.3191], ["Al", 0.1222, 0.5646, 0.1859], ["Al", 0.6299, 0.2288, 0.5736], ["O", 0.8773, 0.3865, 0.7315], ["O", 0.5964, 0.9225, 0.6196], ["O", 0.0839, 0.5573, 0.625], ["O", 0.6838, 0.716, 0.4819], ["Al", 0.9002, 0.1701, 0.2217], ["O", 0.0056, 0.3249, 0.9394], ["O", 0.5349, 0.5735, 0.7399], ["Al", 0.1051, 0.2366, 0.0409], ["Al", 0.3444, 0.7714, 0.5569], ["O", 0.9267, 0.1432, 0.7915], ["O", 0.5944, 0.3797, 0.8549], ["O", 0.6548, 0.9268, 0.1322], ["O", 0.4544, 0.8293, 0.7896], ["Al", 0.3129, 0.3812, 0.1367], ["Al", 0.7118, 0.8866, 0.7194], ["O", 0.0219, 0.1161, 0.3409], ["O", 0.9945, 0.7743, 0.7207], ["O", 0.0165, 0.9633, 0.9005], ["O", 0.8289, 0.7975, 0.2851], ["O", 0.1877, 0.6537, 0.0636], ["Al", 0.6364, 0.6502, 0.6245], ["O", 0.2555, 0.4979, 0.2144], ["O", 0.2514, 0.7593, 0.2539], ["Al", 0.3123, 0.8662, 0.3397], ["O", 0.3773, 0.6552, 0.8951], ["Al", 0.0885, 0.7299, 0.4135], ["O", 0.3111, 0.6505, 0.6589], ["O", 0.5602, 0.1498, 0.2485], ["Al", 0.5729, 0.8338, 0.4879], ["O", 0.4033, 0.9514, 0.2459], ["O", 0.5648, 0.7776, 0.988], ["O", 0.2263, 0.9778, 0.4055], ["Al", 0.643, 0.0833, 0.3518], ["O", 0.7211, 0.7358, 0.7129], ["Al", 0.0547, 0.6312, 0.7754], ["O", 0.0907, 0.3429, 0.4784], ["O", 0.2722, 0.3934, 0.6201], ["Al", 0.9745, 0.8172, 0.1962], ["O", 0.6108, 0.3143, 0.0694], ["Al", 0.6982, 0.8524, 0.0035], ["O", 0.4298, 0.3586, 0.2362], ["O", 0.2326, 0.1482, 0.5524], ["O", 0.3272, 0.8605, 0.0214], ["O", 0.6243, 0.9218, 0.3541], ["O", 0.2211, 0.2613, 0.1309], ["O", 0.5833, 0.1301, 0.4773], ["O", 0.8188, 0.2267, 0.1074], ["Al", 0.5277, 0.4157, 0.9876], ["Al", 0.1753, 0.2803, 0.5926], ["Al", 0.0139, 0.992, 0.0478], ["Al", 0.0428, 0.4933, 0.4877], ["O", 0.6999, 0.5048, 0.6398], ["Al", 0.5766, 0.4302, 0.714], ["O", 0.8332, 0.482, 0.0743], ["O", 0.2173, 0.7573, 0.4798], ["Al", 0.7958, 0.4061, 0.3694], ["O", 0.966, 0.5719, 0.8882], ["O", 0.7206, 0.9214, 0.8698], ["Ba", 0.3368, 0.158, 0.3235], ["Al", 0.4313, 0.68, 0.7464], ["Al", 0.0845, 0.8659, 0.807], ["O", 0.7489, 0.71, 0.0753], ["O", 0.9258, 0.1867, 0.5546], ["Al", 0.2313, 0.6308, 0.921], ["O", 0.5344, 0.7272, 0.2229], ["O", 0.8942, 0.4706, 0.4864]]}, "run_times": ["r²SCAN and HSE06 on the channel in our DFT code, 2 runs (3 to 12 atoms): 10 to 58 s each on 16 vCPUs (AMD EPYC).", "melt and quench of the film with PET-MAD, 16 runs (154 atoms): 941 to 3,355 s each on 4 vCPUs (AMD EPYC, Intel Xeon).", "relaxation of the sheet on the film with PET-MAD and D3, 16 runs (190 atoms): 416 to 954 s each on 4 vCPUs (AMD EPYC, Intel Xeon).", "r²SCAN+rVV10 relaxation of the stack in our DFT code, 16 runs (190 atoms): 68 to 245 s each on 16 vCPUs (AMD EPYC, Intel Xeon).", "melt, quench and vibrations of the glass with PET-MAD, on its energy's gradient, 6 runs (120 atoms): 2,258 to 3,999 s each on 4 vCPUs (AMD EPYC, Intel Xeon).", "r²SCAN relaxation of the glass in our DFT code, 6 runs (120 atoms): 71 to 182 s each on 16 vCPUs (AMD EPYC, Intel Xeon).", "levels of the glass in our DFT code, once with HSE06 and twice with dielectric-dependent PBE0, 6 runs (120 atoms): 143 to 210 s each on 16 vCPUs (AMD EPYC)."]}